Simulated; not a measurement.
{"formula": "C17H17ClN2O", "space_group": "P-1", "property": "electric field gradients and quadrupole couplings", "method": {"name": "r²SCAN+rVV10", "program": "dft", "known_error": "In our tests on 74 crystals, 83 quadrupole couplings of various elements lay typically 10% from the measured ones, and within 25% four times in five, though small ones can be far off."}, "notes": ["The gradients are for atoms at rest. Vzz is the tensor's principal value of largest size. A coupling is the size of eQVzz/h, for the isotope's tabulated quadrupole moment Q (Stone, IAEA, INDC(NDS)-0833, 2021). A site's number counts its element's sites in the structure's order.", "Our tests had no ²H, and no ¹⁴N in a molecule. Where water or a CH₃, NH₃ or NH₄ group turns, a measured coupling is an average, and can be far smaller.", "The remaining notes are on the crystal's structure and ground state.", "In a crystal of molecules, the gap in r²SCAN+rVV10 was typically 35 to 45% narrower than by G₀W₀ in our tests."], "caution": "Some of these results are doubtful; see the notes after them.", "structure": {"cell": {"a": 6.835, "b": 9.739, "c": 10.838, "alpha": 88.02, "beta": 85.48, "gamma": 86.29}, "sites": [["C", "2i", -0.0112, 0.3078, 0.154], ["C", "2i", -0.014, 0.4436, 0.1896], ["C", "2i", 0.0207, 0.2318, 0.9462], ["C", "2i", 0.0384, 0.8675, 0.3792], ["C", "2i", 0.0428, 0.1508, 0.7314], ["C", "2i", 0.0727, 0.805, 0.1641], ["C", "2i", 0.0847, 0.2043, 0.2227], ["C", "2i", 0.076, 0.475, 0.2947], ["C", "2i", 0.1765, 0.2371, 0.3266], ["C", "2i", 0.173, 0.373, 0.3646], ["C", "2i", 0.2406, 0.8385, 0.3835], ["C", "2i", 0.2771, 0.7786, 0.1695], ["C", "2i", 0.2772, 0.4104, 0.474], ["C", "2i", 0.3169, 0.7466, 0.9454], ["C", "2i", 0.352, 0.891, 0.8915], ["C", "2i", 0.3612, 0.7955, 0.2821], ["C", "2i", 0.4307, 0.6378, 0.8663], ["H", "2i", 0.0505, 0.0988, 0.5395], ["H", "2i", 0.0871, 0.4761, 0.8648], ["H", "2i", 0.0892, 0.0987, 0.1936], ["H", "2i", 0.0719, 0.5809, 0.3229], ["H", "2i", 0.1994, 0.1319, 0.7387], ["H", "2i", 0.2287, 0.5137, 0.5042], ["H", "2i", 0.2545, 0.156, 0.3779], ["H", "2i", 0.252, 0.3382, 0.5521], ["H", "2i", 0.2775, 0.9702, 0.9502], ["H", "2i", 0.2976, 0.9026, 0.7994], ["H", "2i", 0.3974, 0.6498, 0.7697], ["H", "2i", 0.3988, 0.5347, 0.9011], ["H", "2i", 0.4359, 0.4078, 0.4509], ["H", "2i", 0.4127, 0.3495, 0.1286], ["H", "2i", 0.5097, 0.9058, 0.8835], ["H", "2i", 0.517, 0.7717, 0.2888], ["H", "2i", 0.4651, 0.27, 0.9302], ["O", "2i", 0.2019, 0.2325, 0.9471], ["N", "2i", 0.1017, 0.7252, 0.9552], ["N", "2i", 0.3861, 0.729, 0.0692], ["Cl", "2i", 0.3423, 0.8574, 0.5236]], "relaxed_in": "r²SCAN+rVV10", "starting_structure": "a measured one from the Crystallography Open Database"}, "values": {"sites": {"C1": {"Vzz_1e21_V_per_m2": -2.74, "asymmetry": 0.41}, "C2": {"Vzz_1e21_V_per_m2": 2.89, "asymmetry": 0.18}, "C3": {"Vzz_1e21_V_per_m2": 3.2, "asymmetry": 0.59}, "C4": {"Vzz_1e21_V_per_m2": 1.66, "asymmetry": 0.51}, "C5": {"Vzz_1e21_V_per_m2": 3.35, "asymmetry": 0.08}, "C6": {"Vzz_1e21_V_per_m2": 0.9, "asymmetry": 0.96}, "C7": {"Vzz_1e21_V_per_m2": 2.81, "asymmetry": 0.19}, "C8": {"Vzz_1e21_V_per_m2": 2.74, "asymmetry": 0.11}, "C9": {"Vzz_1e21_V_per_m2": 2.52, "asymmetry": 0.22}, "C10": {"Vzz_1e21_V_per_m2": 3.02, "asymmetry": 0.29}, "C11": {"Vzz_1e21_V_per_m2": -3.84, "asymmetry": 0.49}, "C12": {"Vzz_1e21_V_per_m2": 2.9, "asymmetry": 0.83}, "C13": {"Vzz_1e21_V_per_m2": 0.66, "asymmetry": 0.38}, "C14": {"Vzz_1e21_V_per_m2": -2.96, "asymmetry": 0.93}, "C15": {"Vzz_1e21_V_per_m2": 0.68, "asymmetry": 0.22}, "C16": {"Vzz_1e21_V_per_m2": 1.16, "asymmetry": 0.18}, "C17": {"Vzz_1e21_V_per_m2": 1.05, "asymmetry": 0.25}, "H1": {"Vzz_1e21_V_per_m2": 2.95, "asymmetry": 0.08, "isotope": "2H", "quadrupole_coupling_size_MHz": 0.204, "highest_NQR_line_MHz": 0.157}, "H2": {"Vzz_1e21_V_per_m2": 2.87, "asymmetry": 0.06, "isotope": "2H", "quadrupole_coupling_size_MHz": 0.198, "highest_NQR_line_MHz": 0.152}, "H3": {"Vzz_1e21_V_per_m2": 2.86, "asymmetry": 0.07, "isotope": "2H", "quadrupole_coupling_size_MHz": 0.198, "highest_NQR_line_MHz": 0.152}, "H4": {"Vzz_1e21_V_per_m2": 2.87, "asymmetry": 0.07, "isotope": "2H", "quadrupole_coupling_size_MHz": 0.198, "highest_NQR_line_MHz": 0.152}, "H5": {"Vzz_1e21_V_per_m2": 2.9, "asymmetry": 0.03, "isotope": "2H", "quadrupole_coupling_size_MHz": 0.2, "highest_NQR_line_MHz": 0.152}, "H6": {"Vzz_1e21_V_per_m2": 2.79, "asymmetry": 0.04, "isotope": "2H", "quadrupole_coupling_size_MHz": 0.193, "highest_NQR_line_MHz": 0.146}, "H7": {"Vzz_1e21_V_per_m2": 2.87, "asymmetry": 0.06, "isotope": "2H", "quadrupole_coupling_size_MHz": 0.198, "highest_NQR_line_MHz": 0.151}, "H8": {"Vzz_1e21_V_per_m2": 2.82, "asymmetry": 0.03, "isotope": "2H", "quadrupole_coupling_size_MHz": 0.195, "highest_NQR_line_MHz": 0.147}, "H9": {"Vzz_1e21_V_per_m2": 2.76, "asymmetry": 0.02, "isotope": "2H", "quadrupole_coupling_size_MHz": 0.191, "highest_NQR_line_MHz": 0.144}, "H10": {"Vzz_1e21_V_per_m2": 2.79, "asymmetry": 0.03, "isotope": "2H", "quadrupole_coupling_size_MHz": 0.193, "highest_NQR_line_MHz": 0.146}, "H11": {"Vzz_1e21_V_per_m2": 2.82, "asymmetry": 0.04, "isotope": "2H", "quadrupole_coupling_size_MHz": 0.195, "highest_NQR_line_MHz": 0.148}, "H12": {"Vzz_1e21_V_per_m2": 2.81, "asymmetry": 0.02, "isotope": "2H", "quadrupole_coupling_size_MHz": 0.194, "highest_NQR_line_MHz": 0.147}, "H13": {"Vzz_1e21_V_per_m2": 2.8, "asymmetry": 0.03, "isotope": "2H", "quadrupole_coupling_size_MHz": 0.193, "highest_NQR_line_MHz": 0.146}, "H14": {"Vzz_1e21_V_per_m2": 2.74, "asymmetry": 0.04, "isotope": "2H", "quadrupole_coupling_size_MHz": 0.189, "highest_NQR_line_MHz": 0.144}, "H15": {"Vzz_1e21_V_per_m2": 2.77, "asymmetry": 0.03, "isotope": "2H", "quadrupole_coupling_size_MHz": 0.192, "highest_NQR_line_MHz": 0.145}, "H16": {"Vzz_1e21_V_per_m2": 2.92, "asymmetry": 0.09, "isotope": "2H", "quadrupole_coupling_size_MHz": 0.202, "highest_NQR_line_MHz": 0.156}, "H17": {"Vzz_1e21_V_per_m2": 3.14, "asymmetry": 0.21, "isotope": "2H", "quadrupole_coupling_size_MHz": 0.217, "highest_NQR_line_MHz": 0.174}, "O": {"Vzz_1e21_V_per_m2": -14.6, "asymmetry": 0.45, "isotope": "17O", "quadrupole_coupling_size_MHz": 9.03, "highest_NQR_line_MHz": 2.61}, "N1": {"Vzz_1e21_V_per_m2": -9.26, "asymmetry": 0.06, "isotope": "14N", "quadrupole_coupling_size_MHz": 4.58, "highest_NQR_line_MHz": 3.5}, "N2": {"Vzz_1e21_V_per_m2": -9.06, "asymmetry": 0.3, "isotope": "14N", "quadrupole_coupling_size_MHz": 4.48, "highest_NQR_line_MHz": 3.69}, "Cl": {"Vzz_1e21_V_per_m2": 34.8, "asymmetry": 0.15, "Vzz_axis": "towards a neighbouring C", "isotope": "35Cl", "quadrupole_coupling_size_MHz": 68.8, "highest_NQR_line_MHz": 34.5}}}, "ground_state": {"method": "r²SCAN+rVV10", "program": "dft", "energy_above_hull_meV_per_atom": 184, "magnetic_order": "none"}, "notes_on_the_results": {"notes": ["By Löwdin's projections, Cl's p orbital along the axis of Vzz holds 1.28 electrons, and the two across it 1.94 each on average. These counts move charge from anions to cations, so they compare only between sites with like neighbours, and to about 0.03 electron. In our tests such counts followed large changes of a gradient, but not always those of about 10%.", "Where the asymmetry is near 1, Vzz's sign and axis say little.", "The remaining notes are on the crystal's structure and ground state.", "Its volume ends 7% smaller than in the measured structure from which it began. The calculation leaves out thermal and zero-point expansion."]}, "run_times": {"this_property": ["r²SCAN+rVV10 single point with electric field gradients (76 atoms, 60 k-points): 38 s on 16 vCPUs (Intel Xeon).", "r²SCAN+rVV10 single point (76 atoms, 60 k-points): 81 s on 16 vCPUs (Intel Xeon).", "Together these used 32 vCPU-minutes."]}}